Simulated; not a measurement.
{"material": "amorphous Zn₅₅In₂₄Ga₂₁ oxide", "nominal_atomic_percent": {"Ga": 9.44, "In": 10.79, "O": 55.06, "Zn": 24.72}, "how_its_cells_were_made": "The learned potential PET-MAD-S 1.6 cooled 6 melts of about 99 atoms (starting temperature 2800 to 3500 K) at 62 to 77 K/ps, with its pressure corrected to DFT's, to 45% of their starting temperature, and then to 300 K in a few ps. VASP, in r²SCAN+rVV10 without spin, then relaxed each glass's atoms and volume at 0 K. Springs kept the hot anions from pairing. So fast a quench leaves more disorder than a real glass has, and the composition may really crystallise or unmix.", "cell": "Number 4 of 6. One cell's values scatter about the glass's.", "atoms_in_the_cell": {"Ga": 9, "In": 11, "O": 54, "Zn": 24}, "structure": {"method": "A learned potential's quench, last relaxed in r²SCAN+rVV10 by our DFT code.", "cubic_cell_side_angstrom": 10.637, "positions_angstrom": {"Ga": [[8.75, 2.04, 3.83], [2.39, 7.8, 0.43], [2.0, 9.49, 7.4], [9.61, 0.41, 1.25], [8.19, 7.86, 4.93], [7.23, 1.46, 8.97], [2.67, 3.57, 6.53], [10.2, 7.4, 7.46], [7.75, 3.64, 6.33]], "In": [[4.29, 10.1, 0.04], [7.51, 6.52, 8.19], [5.13, 6.51, 10.47], [7.66, 0.29, 6.15], [0.44, 9.99, 4.29], [3.77, 8.49, 2.93], [5.49, 5.68, 5.19], [5.01, 8.71, 5.94], [2.15, 6.67, 5.12], [4.21, 1.24, 7.7], [9.72, 3.18, 8.58]], "O": [[1.5, 5.06, 3.82], [5.05, 1.45, 2.69], [5.66, 6.99, 7.04], [0.96, 3.23, 5.88], [8.16, 2.15, 7.31], [8.15, 0.96, 2.27], [0.48, 4.1, 9.88], [4.32, 9.97, 4.41], [6.04, 4.17, 6.47], [9.57, 0.74, 5.09], [6.71, 7.89, 9.84], [1.8, 1.29, 3.47], [0.1, 9.98, 2.25], [2.7, 9.42, 1.3], [4.73, 4.31, 3.78], [6.21, 0.31, 10.26], [3.18, 1.22, 0.25], [4.29, 7.2, 4.5], [1.63, 10.6, 5.95], [3.74, 8.09, 9.79], [8.37, 2.46, 10.05], [3.33, 5.25, 6.31], [8.88, 4.75, 7.4], [0.51, 6.28, 6.4], [8.76, 7.69, 1.73], [7.42, 6.32, 4.26], [8.79, 3.71, 4.83], [6.97, 9.3, 4.9], [9.15, 9.98, 10.49], [0.35, 8.97, 8.02], [9.85, 8.25, 4.36], [9.48, 6.85, 9.13], [5.96, 3.3, 0.93], [1.76, 8.22, 3.71], [10.17, 2.66, 2.83], [0.17, 1.41, 8.25], [5.5, 9.28, 1.85], [9.06, 4.81, 1.11], [0.36, 1.42, 0.45], [3.83, 2.19, 5.81], [5.65, 2.32, 8.59], [2.86, 10.56, 8.61], [6.97, 1.62, 4.66], [6.59, 5.17, 9.4], [2.71, 3.84, 1.13], [2.77, 2.86, 8.27], [3.88, 5.32, 9.21], [0.67, 7.27, 0.65], [6.36, 6.23, 1.51], [8.01, 10.47, 8.15], [2.98, 8.09, 6.76], [8.49, 7.73, 6.78], [5.55, 10.27, 7.26], [3.52, 6.74, 1.51]], "Zn": [[1.77, 0.57, 1.66], [7.51, 4.13, 0.11], [6.97, 8.23, 1.3], [8.17, 5.94, 2.47], [1.72, 1.39, 9.53], [1.14, 3.12, 3.77], [6.04, 10.52, 3.44], [10.33, 5.73, 10.54], [10.23, 4.75, 5.67], [5.62, 4.66, 2.21], [2.5, 4.07, 9.86], [5.27, 2.55, 4.38], [4.04, 2.51, 1.4], [3.11, 0.74, 4.68], [0.32, 1.45, 6.32], [6.53, 9.45, 8.84], [9.87, 10.43, 8.78], [10.37, 3.22, 1.02], [5.29, 4.16, 8.35], [6.56, 1.46, 1.27], [10.62, 7.96, 2.51], [9.43, 8.15, 10.58], [2.71, 5.23, 2.4], [3.74, 6.63, 7.8]]}}, "density": {"method": "The volume that VASP's r²SCAN+rVV10 gave after the learned potential's quench.", "known_error": "It was 4% from the measured density (root mean square) in 45 oxide glasses and dense films.", "g_per_cm3": 5.97}, "thermal_conductivity": {"method": "Calculated by the harmonic theory of Allen and Feldman, in r²SCAN+rVV10 without spin, by our plane-wave PAW DFT code. That relaxed the cell's atoms again at its volume, to 0.003 eV/Å, and found its force constants by perturbation theory, at 500 eV and Γ. They were interpolated to 4×4×4 wavevectors, with the long-ranged forces of the Born charges. A mode's diffusivity sums its couplings to the others by the heat flux, and we gave that sum's delta function a Gaussian's standard deviation of 0.98 meV, which is four spacings of the lower half of the modes. The modes have Bose–Einstein statistics, and the structure is frozen at every temperature. Anharmonicity, the long free paths of sound waves, any electrons' heat and a film's interfaces are left out.", "known_error": "It usually reads low, and it failed its check on films. For about 55 bulk oxide glasses at room temperature, it gave a median 0.8 of the measured value, and 0.65 to 1.1 for eight in ten. About a quarter of those were measured as diffusivities, which we multiplied by our own heat capacities. For 19 oxide and nitride films the median was 0.8 too, but that range was 0.5 to 1.6, and it predicted the changes between one laboratory's films no better than assuming none. In–Zn and In–Ga–Zn oxides read 0.45 to 0.75, and no oxide of Hf or Zr could be checked. Other temperatures are nearly unchecked, and the cold values can be much lower still, as Si₃N₄'s was at 100 K.", "at_300_k_w_per_m_k": 0.78, "along_x_y_and_z_at_300_k_w_per_m_k": [0.745, 0.806, 0.787], "by_temperature_w_per_m_k": {"100 K": 0.457, "150 K": 0.59, "200 K": 0.679, "250 K": 0.739, "300 K": 0.78, "400 K": 0.829, "500 K": 0.855, "600 K": 0.871}}, "dielectric_response": {"method": "Perturbation theory in r²SCAN+rVV10 by our DFT code, on a shifted 2×2×2 mesh, with the ions' part from the harmonic modes at Γ. One soft mode can dominate that part in a cell.", "known_error": "These weren't themselves checked against measurements. In 356 oxide cells both constants were a median 2% above those of a method in VASP, whose static constant erred by about 25% against measured oxides. That one was 1.6 to 1.8 times too high for five of nine films with much La or Zr, and only 0.4 to 0.6 of the four highest measured constants, those of Nb₂O₅, SrTa₂O₆, LaLuO₃ and a bismuth borate.", "electronic_dielectric_constant": 4.24, "static_dielectric_constant": 14.6, "mean_born_charges_e": {"Ga": 2.85, "In": 3.22, "O": -2.07, "Zn": 2.12}}, "run_times": ["r²SCAN+rVV10 relaxation, perturbation theory with a field and Allen–Feldman sums in our DFT code (98 atoms): 577 s on 16 vCPUs (AMD EPYC)."]}